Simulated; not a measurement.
{"formula": "MnGeTeO6", "space_group": "P-31c", "property": "electric field gradients and quadrupole couplings", "method": {"name": "r²SCAN+U (U = 1.7 eV on Mn)", "program": "dft", "known_error": "In our tests on 74 crystals, none a known magnet or with a U, 83 quadrupole couplings lay typically 10% from the measured ones, but small ones can be far off, and in four salts with nearly degenerate d orbitals Fe's Mössbauer splittings were mostly 1.6 to 3 times too large."}, "notes": ["The gradients are for atoms at rest. Vzz is the tensor's principal value of largest size. A coupling is the size of eQVzz/h, for the isotope's tabulated quadrupole moment Q (Stone, IAEA, INDC(NDS)-0833, 2021).", "Spin–orbit coupling is left out, which can move the gradients at and beside Te. In our tests it moved some heavy elements' by next to nothing, and Bi's in Bi₂Se₃ by over half.", "The gradients are those of the magnetic state, whose order, uneven filling of the orbitals or slight distortion can give a site a gradient or an asymmetry that the structure's symmetry forbids. Where it makes a site's atoms differ, the largest is given. An NQR line leaves out the hyperfine field of that order, which would split it.", "The remaining notes are on the crystal's structure and ground state.", "In our tests on oxides of divalent Mn or Ni, the gap in r²SCAN with a U was mostly too narrow, by up to 1.8 eV.", "r²SCAN+U can choose the wrong magnetic order, or give one to a crystal that really has none."], "caution": "The crystal's structure or ground state is in some doubt; see the notes after the results.", "structure": {"cell": {"a": 5.012, "c": 9.389}, "sites": [["Mn", "2b", 0, 0, 0], ["Ge", "2c", "1/3", "2/3", 0.25], ["Te", "2d", "2/3", "1/3", 0.25], ["O", "12i", 0.0046, 0.3655, 0.1383]], "relaxed_in": "r²SCAN+U (U = 1.7 eV on Mn)", "starting_structure": "a calculated one from the Alexandria database"}, "values": {"sites": {"Mn": {"Vzz_1e21_V_per_m2": -0.91, "asymmetry": 0.0, "Vzz_axis": "along c", "isotope": "55Mn", "quadrupole_coupling_size_MHz": 7.24, "highest_NQR_line_MHz": 2.17}, "Ge": {"Vzz_1e21_V_per_m2": 2.09, "asymmetry": 0.0, "isotope": "73Ge", "quadrupole_coupling_size_MHz": 9.9, "highest_NQR_line_MHz": 1.65}, "Te": {"Vzz_1e21_V_per_m2": 4.38, "asymmetry": 0.0}, "O": {"Vzz_1e21_V_per_m2": -11.2, "asymmetry": 0.75, "isotope": "17O", "quadrupole_coupling_size_MHz": 6.92, "highest_NQR_line_MHz": 1.91}}}, "ground_state": {"method": "r²SCAN+U", "program": "dft", "energy_above_hull_meV_per_atom": 0, "magnetic_order": "antiferromagnetic"}, "notes_on_the_results": {"notes": ["By Löwdin's projections, Mn's d orbitals hold 5.17 electrons, and dxy + dx²−y² − (dxz + dyz)/2 − dz² is −0.02, with z along the axis of Vzz. These counts move charge from anions to cations, so they compare only between sites with like neighbours, and to about 0.03 electron. A positive imbalance makes Vzz more positive, but uneven p orbitals, which aren't counted, often outweigh it.", "The remaining notes are on the crystal's structure and ground state.", "In rougher runs, whose k-points may differ, another magnetic order lies only 1.4 meV per Mn above the one that is given, and has a gap in r²SCAN+U that is about 0.4 eV narrower."]}, "run_times": {"this_property": ["r²SCAN+U single point with electric field gradients (18 atoms, 256 k-points, spin-polarised): 15 s on 16 vCPUs (AMD EPYC).", "r²SCAN+U single point (18 atoms, 256 k-points, spin-polarised): 22 s on 16 vCPUs (AMD EPYC).", "Together these used 9.9 vCPU-minutes."]}}